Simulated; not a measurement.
{"formula": "Zn3FeCr8S16", "space_group": "R3m", "property": "Bader charges", "method": {"name": "r²SCAN, with Bader's analysis of the density", "program": "our DFT code", "known_error": "In our tests on over 100 crystals, our DFT code's and VASP's mean charges of an element differed by 0.01 e in the median, and by about 0.3 e at most, in perchlorates, where our DFT code's match a calculation with all the electrons."}, "notes": ["A Bader charge is not an oxidation state: in a salt it's usually smaller, and in an alloy it also counts how the atoms share the space.", "Our own script averages the atoms' charges, and gives any maximum of the density on a bond between two like atoms of a non-metal or metalloid to those atoms.", "The remaining notes are on the crystal's structure and ground state.", "r²SCAN's large moments can open a gap in a chalcogenide or pnictide of Fe, Co or Ni that is really a metal, as FeSe is, though a real gap may also be over twice as wide.", "r²SCAN can choose the wrong magnetic order, or give one to a crystal that really has none."], "caution": "The crystal's structure or ground state is in some doubt; see the notes after the results.", "values": {"mean_charges_e": {"Zn": 0.98, "Fe": 1.11, "Cr": 1.43, "S": -0.97}, "mean_basin_volumes_Å3": {"Zn": 13.3, "Fe": 13.2, "Cr": 9.6, "S": 23.0}}, "structure": {"cell": {"a": 7.061, "c": 34.628}, "sites": [["Zn", "3a", 0, 0, 0], ["Zn", "3a", 0, 0, 0.1253], ["Zn", "3a", 0, 0, 0.5002], ["Fe", "3a", 0, 0, 0.6249], ["Cr", "3a", 0, 0, 0.3125], ["Cr", "3a", 0, 0, 0.8125], ["Cr", "9b", 0.167, 0.833, 0.3959], ["Cr", "9b", 0.167, 0.833, 0.8961], ["S", "3a", 0, 0, 0.1924], ["S", "3a", 0, 0, 0.4331], ["S", "3a", 0, 0, 0.6915], ["S", "3a", 0, 0, 0.9328], ["S", "9b", 0.1544, 0.8456, 0.7693], ["S", "9b", 0.1547, 0.8453, 0.2695], ["S", "9b", 0.1791, 0.8209, 0.0224], ["S", "9b", 0.1796, 0.8204, 0.5226]], "relaxed_in": "r²SCAN", "starting_structure": "a calculated one from the Materials Project"}, "ground_state": {"method": "r²SCAN", "program": "our DFT code", "energy_above_hull_meV_per_atom": 0, "magnetic_order": "ferrimagnetic"}, "notes_on_the_results": {"notes": ["The remaining notes are on the crystal's structure and ground state.", "In its magnetic order, a distortion strains the crystal by up to 0.3% and shifts atoms by up to 0.02 Å, which is averaged out in the structure that is given."]}, "run_times": {"this_property": ["Our DFT code, r²SCAN single point with Bader charges (28 atoms, 196 k-points, spin-polarised): 4.5 min on 16 vCPUs (AMD EPYC)."]}}